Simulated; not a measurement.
{"formula": "SrPaUS6", "space_group": "P-31c", "property": "band gap", "method": {"name": "HSE06, without phonons or spin–orbit coupling", "program": "dft", "known_error": "We have no test on such magnets, and in our tests on four magnetic dioxides of actinides HSE06 missed the measured gap by 0.3 eV on average."}, "notes": ["The least direct gap is taken within one spin.", "HSE06's band edges were sought on its k-mesh, at points where the ground state's bands lie at or near their edges, and where its own levels pointed to a narrower gap. So a place that symmetry doesn't fix is usually taken from those bands, and is only rough.", "Spin–orbit coupling, which is left out, splits a partly filled f shell, and may change this gap markedly.", "Coordinates of k are in the reciprocal axes of the conventional cell.", "The remaining notes are on the crystal's structure and ground state.", "Few compounds of Pa have been made, so a missing competing phase is likelier than usual.", "A partly filled 5f shell has several states in r²SCAN, and a calculation can end in one that is up to 0.1 eV per atom above the lowest, with another gap and another ranking of the magnetic orders.", "The ground state's moments on uranium are the spins alone, without the orbital moments that spin–orbit coupling brings. The real moments on uranium, and their order, may be quite different, or they may vanish.", "r²SCAN puts the filled 5f levels of uranium too high and the empty ones too low, so the real gap may be much wider than r²SCAN's.", "r²SCAN+rVV10 can choose the wrong magnetic order, or give one to a crystal that really has none."], "caution": "The crystal's structure or ground state is in some doubt; see the notes after the results.", "structure": {"cell": {"a": 6.921, "c": 12.209}, "sites": [["Sr", "2b", 0, 0, 0], ["Pa", "2c", "1/3", "2/3", 0.25], ["U", "2d", "2/3", "1/3", 0.25], ["S", "12i", 0.0028, 0.3704, 0.6319]], "relaxed_in": "r²SCAN+rVV10", "starting_structure": "a calculated one from the Alexandria database"}, "values": {"band_gap_eV": 2.43, "gap_type": "indirect, but nearly direct", "valence_top_at": "Γ", "conduction_bottom_at": "near k = (0.17, 0, 0)", "least_direct_gap_eV": 2.45, "least_direct_gap_at": "Γ", "band_gap_with_spin_orbit_eV": null}, "ground_state": {"method": "r²SCAN+rVV10", "program": "dft", "energy_above_hull_meV_per_atom": 45, "band_gap_eV": 1.16, "band_gap_with_spin_orbit_eV": 0.95, "magnetic_order": "ferromagnetic", "kind_of_order_is_decided_in_this_method": false}, "notes_on_the_results": {"notes": ["At their nearest, the two edges' k-points lie 0.17 Å⁻¹ apart.", "Both edges belong to the majority spin.", "HSE06 with spin–orbit coupling isn't set up here for magnets. The change that the coupling makes in r²SCAN+rVV10 would leave a gap of 2.23 eV, but what it does to this partly filled shell there needn't hold in HSE06.", "The remaining notes are on the crystal's structure and ground state.", "The magnetic order is undecided, since the lowest states are too close to rank with confidence."]}, "run_times": {"this_property": ["HSE06 single point with band energies (18 atoms, 18 k-points, bands at 5 k-points, spin-polarised): 7.5 min on 16 vCPUs (Intel Xeon).", "HSE06 single point with band energies (18 atoms, 18 k-points, bands at 5 k-points, spin-polarised): 3.8 min on 32 vCPUs (Intel Xeon).", "PBEsol+U single point, 2 runs (18 atoms, 12 k-points, spin-polarised): 37 to 56 s each on 4 vCPUs (Intel Xeon).", "PBEsol+U search for the lowest filling of the orbitals (18 atoms, 12 k-points, spin-polarised, light settings): 36 s on 4 vCPUs (Intel Xeon).", "Together these used 4.2 vCPU-hours."]}}